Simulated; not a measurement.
{"formula": "La2Ir3CuSn4", "space_group": "P-4m2", "property": "orbital make-up of the electronic states", "method": {"name": "r²SCAN, with Löwdin's projections of the states", "program": "our DFT code", "known_error": "In our tests on 61 crystals, our DFT code and VASP agreed within 0.05 eV on a centre and 1 point on a share nine times in ten, but another choice of orbitals often changes a share by 10 to 60% of itself, and typically moves a centre by 0.1 eV, or by 0.3 for an early metal's d and 0.7 for a metal's p."}, "notes": ["Our DFT code projects the states on free atoms' orbitals, made orthogonal by Löwdin's method, and our own script averages over energy, so counts and shares are approximate.", "A shell's centre is the mean energy of the middle 80% of its filled states, over all its element's atoms, and its marks are the means around their 10% and 90% points. Its count includes its share of the bonds, so a formally empty shell has one too.", "Energies are from the Fermi level, and states are counted down to −12 eV, or −17 for La 5d, Sn 5s and Sn 5p. A shell may have gaps between its marks, so its centre is a mean and needn't be a level. Weight in a distant band can pull a mark far out, and the centre too.", "Densities of states are of both spins, and are converged to about 5%, except beside narrow peaks and in dips. Those at the Fermi level are averaged over about 0.1 eV, so beside a steep edge they take in its tail.", "The rest of the states lies in shells that aren't named, such as most elements' outer s, or in no orbital, as between the atoms. Most metals' empty p shells aren't projected on, so their neighbours' counts and shares take in part of that weight.", "The d shell of La is wide enough to take in part of the neighbours' states, so its weight in the filled states and at the Fermi level can be too high.", "The f shell of La is empty in the free atom, so its count is mixed in from other states, and its weight in the filled states and at the Fermi level depends much on the projection.", "These states are calculated without spin–orbit coupling, which would split Ir 5d and Sn 5p."], "values": {"filled_shells": {"La 5d": {"electrons_per_atom": 2.1, "centre_eV": -2.37, "lower_mark_eV": -7.0, "upper_mark_eV": -0.3}, "La 4f": {"electrons_per_atom": 0.2, "centre_eV": -1.65, "lower_mark_eV": -4.4, "upper_mark_eV": -0.2}, "Ir 5d": {"electrons_per_atom": 8.2, "centre_eV": -2.46, "lower_mark_eV": -4.3, "upper_mark_eV": -0.9}, "Cu 3d": {"electrons_per_atom": 9.7, "centre_eV": -3.17, "lower_mark_eV": -3.9, "upper_mark_eV": -2.4}, "Sn 5s": {"electrons_per_atom": 1.3, "centre_eV": -7.93, "lower_mark_eV": -9.7, "upper_mark_eV": -3.3}, "Sn 5p": {"electrons_per_atom": 2.7, "centre_eV": -3.26, "lower_mark_eV": -6.0, "upper_mark_eV": -0.6}}, "states_at_the_fermi_level_per_eV_per_atom": 0.58, "mean_states_per_eV_per_atom_in_ranges_from_the_fermi_level": {"−1.5 to 0 eV": 0.63, "−0.3 to 0 eV": 0.7, "0 to 0.3 eV": 0.52, "0 to 1.5 eV": 0.43}, "shares_at_the_fermi_level_percent": {"Ir 5d": 33, "Sn 5p": 27, "La 5d": 24, "La 4f": 3, "Cu 3d": 2, "Sn 5s": 2, "the rest": 8}, "states_at_the_fermi_level_per_eV_per_atom_of_its_element": {"La 5d": 0.71, "La 4f": 0.082, "Ir 5d": 0.64, "Cu 3d": 0.13, "Sn 5s": 0.033, "Sn 5p": 0.4}}, "structure": {"cell": {"a": 4.534, "c": 10.713}, "sites": [["La", "2g", 0, 0.5, 0.2494], ["Ir", "1a", 0, 0, 0], ["Ir", "2g", 0, 0.5, 0.6311], ["Cu", "1b", 0.5, 0.5, 0], ["Sn", "1c", 0.5, 0.5, 0.5], ["Sn", "1d", 0, 0, 0.5], ["Sn", "2g", 0, 0.5, 0.8733]], "relaxed_in": "r²SCAN", "starting_structure": "a calculated one from the Alexandria database"}, "ground_state": {"method": "r²SCAN", "program": "our DFT code", "energy_above_hull_meV_per_atom": 36, "magnetic_order": "none"}, "notes_on_the_results": {"notes": ["Within 1.5 eV of the Fermi level the density of states, per eV and atom and averaged over about 0.1 eV, is highest (0.75) at −0.45 eV. Within 1.5 eV of the Fermi level it is lowest (0.31) at +1.25 eV."]}, "run_times": {"this_property": ["Our DFT code, r²SCAN single point with density of states (10 atoms, 256 k-points, 1,350-point k-mesh for the density of states): 46 s on 16 vCPUs (AMD EPYC)."]}}